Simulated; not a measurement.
{"formula": "Ba2GeS5", "space_group": "Cm", "property": "effective masses", "method": {"name": "r²SCAN+rVV10 without spin–orbit coupling or phonons, as the bare bands' conductivity masses, averaged over each edge's carriers at 300 K", "program": "The DFT code and BoltzTraP2 26.3.1", "known_error": "In our tests against HSE06 with spin–orbit coupling, r²SCAN's mean masses were 8% off for the electrons of 12 semiconductors and 13% off for the holes of nine, which were mostly too light."}, "notes": ["A carrier's mass is the harmonic mean over directions.", "The distance to the next band is the least at one k-point, among the states within 0.1 eV of the edge.", "Coordinates of k are in the reciprocal axes of the conventional cell.", "The remaining notes are on the crystal's structure and ground state.", "The gap in r²SCAN+rVV10 is typically 20 to 30% too narrow, by our tests."], "caution": "Some of these results are doubtful; see the notes after them.", "structure": {"cell": {"a": 8.3, "b": 10.153, "c": 6.485, "beta": 127.5}, "sites": [["Ba", "4b", 0, 0.2395, 0], ["Ge", "2a", 0.4899, 0, 0.365], ["S", "2a", 0.2433, 0, 0.9458], ["S", "2a", 0.751, 0, 0.079], ["S", "2a", 0.7989, 0, 0.4328], ["S", "4b", 0.4846, 0.1945, 0.5062]], "relaxed_in": "r²SCAN+rVV10", "starting_structure": "a calculated one from the Alexandria database"}, "values": {"electron_mass_mₑ": 0.97, "electron_masses_by_direction_mₑ": {"at 10° from c": 0.51, "along b": 1.3, "at 10° from the normal to the bc plane": 2.7}, "electron_density_of_states_mass_mₑ": 1.8, "effective_density_of_conduction_states_at_300_K_per_cm3": 6e+19, "conduction_bottom_at": "near k = (0.31, 0, −0.55)", "distance_to_the_next_conduction_band_eV": 0.82, "hole_mass_mₑ": 1.2, "hole_masses_by_direction_mₑ": {"along b": 0.64, "at 10° from a": 1.1, "at 10° from the normal to the ab plane": 8.0}, "hole_density_of_states_mass_mₑ": 2.6, "effective_density_of_valence_states_at_300_K_per_cm3": 1e+20, "valence_top_at": "near k = (0.07, 0, −0.33)", "distance_to_the_next_valence_band_eV": 0.33}, "ground_state": {"method": "r²SCAN+rVV10", "program": "dft", "energy_above_hull_meV_per_atom": 88, "magnetic_order": "none"}, "notes_on_the_results": {"notes": ["HSE06 puts the valence top at zone-boundary point k = (0, 0, 0.5), so the holes' masses may differ from these."]}, "run_times": {"this_property": ["r²SCAN+rVV10 single point with band energies, 2 runs (8 atoms, 48 k-points): 7 s (bands at 2 k-points) and 25 s (bands at 74 k-points) on 4 vCPUs (AMD EPYC).", "r²SCAN+rVV10 single point with band energies, 4 runs (8 atoms, 48 k-points): from 17 s (bands at 320 k-points) to 24 s (bands at 250 k-points) on 16 vCPUs (AMD EPYC), summing to 80 s.", "BoltzTraP2, band interpolation and Boltzmann transport (8 atoms, 3 bands, 560 irreducible k-points): 7 s on 4 vCPUs (AMD EPYC).", "Together these used 24 vCPU-minutes."]}}